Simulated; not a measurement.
{"formula": "Pa2N3Cl", "space_group": "C2/m", "property": "relaxed structure and formation energy", "method": {"name": "r²SCAN+rVV10", "program": "dft", "known_error": "On compounds of Pa to Cm in our tests, with or without rVV10, it missed over 50 measured formation enthalpies by 0.07 to 0.08 eV per atom and 147 volumes by 2.2% on average. Its competing phases and elements may have used any of our builds. Put on one zero, their energies agreed within 0.13 meV per atom in nine of ten, but about one magnetic run in fifty ended in another state."}, "notes": ["The values with spin–orbit coupling rest on a further run, with no atom moved. All the others leave it out. With Pa to Cm we haven't tested the coupling's effect on the formation energy against measurement, and it can differ much between functionals and between programs.", "The hull is built from a list of measured and predicted phases of these elements, in the same method. Most of those were relaxed by a learned potential and then loosely by DFT, which in a few left the potential's cell as it was.", "In our tests the cohesive energies of Th to Cm missed by up to 1 eV per atom.", "A label such as Pa1 counts that element's sites, in the structure's order.", "The formation energy is relative to tetragonal Pa, N₂ molecules and Cl₂ molecules.", "Our list of phases has no other structure of this formula, so none was compared.", "Few compounds of Pa have been made, so a missing competing phase is likelier than usual.", "Protactinium has no stable isotope, so this crystal is radioactive.", "The gap in r²SCAN+rVV10 is typically 20 to 30% too narrow, by our tests."], "structure": {"cell": {"a": 16.311, "b": 3.851, "c": 6.604, "beta": 92.27}, "sites": [["Pa", "4i", 0.159, 0, 0.4258], ["Pa", "4i", 0.3393, 0, 0.114], ["N", "4i", 0.12, 0, 0.7372], ["N", "4i", 0.2014, 0, 0.1042], ["N", "4i", 0.3009, 0, 0.4491], ["Cl", "4i", 0.4542, 0, 0.7671]], "relaxed_in": "r²SCAN+rVV10", "before_relaxation": {"source": "a guess, made by putting other elements into another crystal's structure, and relaxing or resizing it with learned potentials", "space_group": "C2/m", "cell": {"a": 17.974, "b": 3.843, "c": 6.618, "beta": 92.67}, "sites": [["Pa", "4i", 0.1662, 0, 0.4236], ["Pa", "4i", 0.3314, 0, 0.1155], ["N", "4i", 0.1297, 0, 0.7357], ["N", "4i", 0.2061, 0, 0.1038], ["N", "4i", 0.2965, 0, 0.4506], ["Cl", "4i", 0.4366, 0, 0.7753]]}}, "values": {"formation_energy_eV_per_atom": -2.08, "energy_above_hull_meV_per_atom": 0, "cohesive_energy_eV_per_atom": 6.98, "band_gap_eV": 2.22, "gap_is_direct": false, "least_direct_gap_eV": 2.29, "density_g_per_cm3": 8.65, "volume_Å3_per_atom": 17.27, "magnetic_order": "none", "formation_energy_with_spin_orbit_eV_per_atom": -2.101, "band_gap_with_spin_orbit_eV": 2.13, "least_direct_gap_with_spin_orbit_eV": 2.19, "dimensions_of_bonding": 3, "is_polar": false, "nearest_neighbours_Å": {"Pa–N": 2.18, "Pa–Cl": 2.92}, "neighbours": {"Pa1": "5 N (3 at 2.18, 1 at 2.26 and 1 at 2.31 Å) and 2 Cl at 2.92 Å", "Pa2": "6 N (3 at 2.25, 1 at 2.32 and 2 at 2.48 Å) and 2 Cl at 3.02 and 3.43 Å", "N1": "3 Pa (1 at 2.18 and 2 at 2.25 Å)", "N2": "4 Pa (1 at 2.25, 1 at 2.26 and 2 at 2.48 Å)", "N3": "4 Pa (2 at 2.18, 1 at 2.31 and 1 at 2.32 Å)", "Cl": "4 Pa (2 at 2.92, 1 at 3.02 and 1 at 3.43 Å)"}, "shortest_distances_of_other_pairs_Å": {"Pa–Pa": 3.6}, "lowest_mixture_of_other_formulas": [{"formula": "Pa7N12", "space_group": "R-3", "share_of_atoms": 0.792, "formation_energy_eV_per_atom": -1.946, "structure_is_by_analogy": true}, {"formula": "PaCl4", "space_group": "I4_1/amd", "share_of_atoms": 0.208, "formation_energy_eV_per_atom": -2.295, "structure_is_from": "the Materials Project"}], "energy_above_that_mixture_meV_per_atom": -61}, "notes_on_the_results": {"notes": ["DFT reaches this structure both by itself and after a learned potential has taken the relaxation's first steps. No distortion of lower symmetry was looked for, except any that an order of spins or orbitals brings, so the crystal may be unstable against one.", "Through its 5 N and 2 Cl, Pa1 shares edges with 9 Pa, and corners with 2 Pa. Through its 6 N and 2 Cl, Pa2 shares edges with 10 Pa, and corners with 2 Pa.", "The crystal's strongest bonds, judged by their lengths, formed layers before its relaxation, and now form a three-dimensional network. A bond that joins them, Pa–Cl, has shortened from 4.20 to 3.43 Å.", "No moments survive from a start with parallel spins.", "The band gap is indirect, from a point near k = (0.81, 0, 0.31) to a point near k = (0.11, 0, 0.11). The least direct gap lies at the zone-boundary point k = (0, 0, 0.5). Here k is in the reciprocal axes of the conventional cell."]}, "run_times": {"relaxation_and_ground_state": ["The learned potential PET-MAD, first guess at the structure, which DFT may not use (12 atoms): 20 s on 4 vCPUs (AMD EPYC).", "r²SCAN+rVV10 single point, 3 runs (12 atoms): from 8 s (36 k-points) to 13 s (48 k-points, spin-polarised) on 4 vCPUs (AMD EPYC), summing to 33 s.", "r²SCAN+rVV10 single point (12 atoms, 200 k-points): 10 s on 16 vCPUs (AMD EPYC).", "r²SCAN+rVV10 relaxation, 2 runs (12 atoms): 6 s (36 k-points, 2 steps) and 11 s (48 k-points, 6 steps) on 16 vCPUs (AMD EPYC).", "r²SCAN+rVV10 relaxation (12 atoms, 30 k-points, 7 steps): 14 s on 4 vCPUs (AMD EPYC).", "r²SCAN+rVV10 single point with band energies, 2 runs (12 atoms, 48 k-points): 8 s (bands at 101 k-points) and 9 s (bands at 60 k-points) on 16 vCPUs (AMD EPYC).", "r²SCAN+rVV10+SOC single point with band energies (12 atoms, 36 k-points, bands at 14 k-points): 15 s on 16 vCPUs (Intel Xeon).", "Together these used 20 vCPU-minutes."]}}